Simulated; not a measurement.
{"series": "HF splitting across the bonds of porous organosilicate glass (SiCOH) with two methyl groups to three Si", "what_changes": "the bond", "about": "These values are gathered from the members' own records, and the series may have further members that aren't given here. A pair of members is compared in the methods that have both. The methods disagree on it if two put it in opposite orders, each by more than any stated margin, and it's otherwise too close to tell if one is within that margin. Signs are counted likewise. A percentage is null where the mean size is within the margin. Agreement between methods doesn't show that they're right.", "quantities": [{"quantity": "the lowest top over the free gas, in eV", "methods_and_checks": ["Plane-wave PAW DFT in VASP 6.6.1, at Γ, in periodic amorphous cells with no surface, which a learned potential quenched or annealed and DFT relaxed. The learned potential PET-MAD searched the bonds, and r²SCAN+rVV10 repeated a few. The other methods are single points at its structures. A molecule H–Y splits across a bond M–X, to give M–Y and X–H. It reacts, with no second one to help it, and energies have no zero-point term. A top is a path's highest saddle, and its barrier counts from the lowest minimum found before it, inside the film. A lowest value is among the few bonds that DFT repeated, and a typical one is a mean over about three near the potential's median. Energies over the free gas include the strain of making room in a cell of fixed volume, which a surface would spare, and which can outweigh the bonds' own energies in a dense film or for a large molecule. At a metal, Y usually ends among several cations, of which M is only one and needn't be the nearest, so a film's different bonds can give much the same products. In a silicate X may have no second Si, so that the reaction there cuts no bridge between two Si. These reactions missed our thin check against measurements: the lowest energies of reaction were about 1.1 eV (530%) too low, the measured ones lay between our lowest and typical ones, and one of three orders was wrong. In small molecules all four functionals put such tops about 0.2 eV (15%) under CCSD(T)'s, so their agreement doesn't bound the error. A typical value is also unsure by about 0.2 eV (11 to 27%), from the choice of bonds. In films with a metal, a harder search moved values by up to 0.4 eV (about half their size), and a large molecule's typical ones by far more."], "members": [{"member": "Si–CH₃", "r²SCAN+rVV10": 1.25, "r²SCAN": 1.37, "rev-vdW-DF2": 1.27, "PBE0-D3(BJ)": 1.46}, {"member": "Si–O", "r²SCAN+rVV10": 0.61, "r²SCAN": 0.74, "rev-vdW-DF2": 0.63, "PBE0-D3(BJ)": 0.8}], "agreement": {"margin": 0.1, "all methods": {"on_each_member's_sign": {"agree": 2, "disagree": 0}, "on_each_pair's_order": {"agree": 1, "disagree": 0}}, "r²SCAN against r²SCAN+rVV10": {"on_each_member's_sign": {"agree": 2, "disagree": 0}, "on_each_pair's_order": {"agree": 1, "disagree": 0}, "mean_difference": 0.125, "mean_absolute_difference_as_percent_of_the_mean_size": 13.4, "mean_absolute_difference_in_changes_between_members_as_percent_of_their_mean_size": 1.6}, "rev-vdW-DF2 against r²SCAN+rVV10": {"on_each_member's_sign": {"agree": 2, "disagree": 0}, "on_each_pair's_order": {"agree": 1, "disagree": 0}, "mean_difference": 0.02, "mean_absolute_difference_as_percent_of_the_mean_size": 2.2, "mean_absolute_difference_in_changes_between_members_as_percent_of_their_mean_size": 0.0}, "PBE0-D3(BJ) against r²SCAN+rVV10": {"on_each_member's_sign": {"agree": 2, "disagree": 0}, "on_each_pair's_order": {"agree": 1, "disagree": 0}, "mean_difference": 0.2, "mean_absolute_difference_as_percent_of_the_mean_size": 21.5, "mean_absolute_difference_in_changes_between_members_as_percent_of_their_mean_size": 3.1}}}, {"quantity": "the barrier at the bond with the lowest top, in eV", "methods_and_checks": ["Plane-wave PAW DFT in VASP 6.6.1, at Γ, in periodic amorphous cells with no surface, which a learned potential quenched or annealed and DFT relaxed. The learned potential PET-MAD searched the bonds, and r²SCAN+rVV10 repeated a few. The other methods are single points at its structures. A molecule H–Y splits across a bond M–X, to give M–Y and X–H. It reacts, with no second one to help it, and energies have no zero-point term. A top is a path's highest saddle, and its barrier counts from the lowest minimum found before it, inside the film. A lowest value is among the few bonds that DFT repeated, and a typical one is a mean over about three near the potential's median. Energies over the free gas include the strain of making room in a cell of fixed volume, which a surface would spare, and which can outweigh the bonds' own energies in a dense film or for a large molecule. At a metal, Y usually ends among several cations, of which M is only one and needn't be the nearest, so a film's different bonds can give much the same products. In a silicate X may have no second Si, so that the reaction there cuts no bridge between two Si. These reactions missed our thin check against measurements: the lowest energies of reaction were about 1.1 eV (530%) too low, the measured ones lay between our lowest and typical ones, and one of three orders was wrong. In small molecules all four functionals put such tops about 0.2 eV (15%) under CCSD(T)'s, so their agreement doesn't bound the error. A typical value is also unsure by about 0.2 eV (11 to 27%), from the choice of bonds. In films with a metal, a harder search moved values by up to 0.4 eV (about half their size), and a large molecule's typical ones by far more."], "members": [{"member": "Si–CH₃", "r²SCAN+rVV10": 1.71, "r²SCAN": 1.76, "rev-vdW-DF2": 1.72, "PBE0-D3(BJ)": 1.88}, {"member": "Si–O", "r²SCAN+rVV10": 1.1, "r²SCAN": 1.12, "rev-vdW-DF2": 1.03, "PBE0-D3(BJ)": 1.19}], "agreement": {"margin": 0.1, "all methods": {"on_each_member's_sign": {"agree": 2, "disagree": 0}, "on_each_pair's_order": {"agree": 1, "disagree": 0}}, "r²SCAN against r²SCAN+rVV10": {"on_each_member's_sign": {"agree": 2, "disagree": 0}, "on_each_pair's_order": {"agree": 1, "disagree": 0}, "mean_difference": 0.035, "mean_absolute_difference_as_percent_of_the_mean_size": 2.5, "mean_absolute_difference_in_changes_between_members_as_percent_of_their_mean_size": 4.9}, "rev-vdW-DF2 against r²SCAN+rVV10": {"on_each_member's_sign": {"agree": 2, "disagree": 0}, "on_each_pair's_order": {"agree": 1, "disagree": 0}, "mean_difference": -0.03, "mean_absolute_difference_as_percent_of_the_mean_size": 2.8, "mean_absolute_difference_in_changes_between_members_as_percent_of_their_mean_size": 13.1}, "PBE0-D3(BJ) against r²SCAN+rVV10": {"on_each_member's_sign": {"agree": 2, "disagree": 0}, "on_each_pair's_order": {"agree": 1, "disagree": 0}, "mean_difference": 0.13, "mean_absolute_difference_as_percent_of_the_mean_size": 9.3, "mean_absolute_difference_in_changes_between_members_as_percent_of_their_mean_size": 13.1}}}, {"quantity": "the lowest energy of reaction, in eV", "methods_and_checks": ["Plane-wave PAW DFT in VASP 6.6.1, at Γ, in periodic amorphous cells with no surface, which a learned potential quenched or annealed and DFT relaxed. The learned potential PET-MAD searched the bonds, and r²SCAN+rVV10 repeated a few. The other methods are single points at its structures. A molecule H–Y splits across a bond M–X, to give M–Y and X–H. It reacts, with no second one to help it, and energies have no zero-point term. A top is a path's highest saddle, and its barrier counts from the lowest minimum found before it, inside the film. A lowest value is among the few bonds that DFT repeated, and a typical one is a mean over about three near the potential's median. Energies over the free gas include the strain of making room in a cell of fixed volume, which a surface would spare, and which can outweigh the bonds' own energies in a dense film or for a large molecule. At a metal, Y usually ends among several cations, of which M is only one and needn't be the nearest, so a film's different bonds can give much the same products. In a silicate X may have no second Si, so that the reaction there cuts no bridge between two Si. These reactions missed our thin check against measurements: the lowest energies of reaction were about 1.1 eV (530%) too low, the measured ones lay between our lowest and typical ones, and one of three orders was wrong. In small molecules all four functionals put such tops about 0.2 eV (15%) under CCSD(T)'s, so their agreement doesn't bound the error. A typical value is also unsure by about 0.2 eV (11 to 27%), from the choice of bonds. In films with a metal, a harder search moved values by up to 0.4 eV (about half their size), and a large molecule's typical ones by far more."], "members": [{"member": "Si–CH₃", "r²SCAN+rVV10": -1.7, "r²SCAN": -1.82, "rev-vdW-DF2": -1.57, "PBE0-D3(BJ)": -1.53}, {"member": "Si–O", "r²SCAN+rVV10": -0.67, "r²SCAN": -0.6, "rev-vdW-DF2": -0.63, "PBE0-D3(BJ)": -0.64}], "agreement": {"margin": 0.1, "all methods": {"on_each_member's_sign": {"agree": 2, "disagree": 0}, "on_each_pair's_order": {"agree": 1, "disagree": 0}}, "r²SCAN against r²SCAN+rVV10": {"on_each_member's_sign": {"agree": 2, "disagree": 0}, "on_each_pair's_order": {"agree": 1, "disagree": 0}, "mean_difference": -0.025, "mean_absolute_difference_as_percent_of_the_mean_size": 8.0, "mean_absolute_difference_in_changes_between_members_as_percent_of_their_mean_size": 18.4}, "rev-vdW-DF2 against r²SCAN+rVV10": {"on_each_member's_sign": {"agree": 2, "disagree": 0}, "on_each_pair's_order": {"agree": 1, "disagree": 0}, "mean_difference": 0.085, "mean_absolute_difference_as_percent_of_the_mean_size": 7.2, "mean_absolute_difference_in_changes_between_members_as_percent_of_their_mean_size": 8.7}, "PBE0-D3(BJ) against r²SCAN+rVV10": {"on_each_member's_sign": {"agree": 2, "disagree": 0}, "on_each_pair's_order": {"agree": 1, "disagree": 0}, "mean_difference": 0.1, "mean_absolute_difference_as_percent_of_the_mean_size": 8.4, "mean_absolute_difference_in_changes_between_members_as_percent_of_their_mean_size": 13.6}}}, {"quantity": "a typical top over the free gas, in eV", "methods_and_checks": ["Plane-wave PAW DFT in VASP 6.6.1, at Γ, in periodic amorphous cells with no surface, which a learned potential quenched or annealed and DFT relaxed. The learned potential PET-MAD searched the bonds, and r²SCAN+rVV10 repeated a few. The other methods are single points at its structures. A molecule H–Y splits across a bond M–X, to give M–Y and X–H. It reacts, with no second one to help it, and energies have no zero-point term. A top is a path's highest saddle, and its barrier counts from the lowest minimum found before it, inside the film. A lowest value is among the few bonds that DFT repeated, and a typical one is a mean over about three near the potential's median. Energies over the free gas include the strain of making room in a cell of fixed volume, which a surface would spare, and which can outweigh the bonds' own energies in a dense film or for a large molecule. At a metal, Y usually ends among several cations, of which M is only one and needn't be the nearest, so a film's different bonds can give much the same products. In a silicate X may have no second Si, so that the reaction there cuts no bridge between two Si. These reactions missed our thin check against measurements: the lowest energies of reaction were about 1.1 eV (530%) too low, the measured ones lay between our lowest and typical ones, and one of three orders was wrong. In small molecules all four functionals put such tops about 0.2 eV (15%) under CCSD(T)'s, so their agreement doesn't bound the error. A typical value is also unsure by about 0.2 eV (11 to 27%), from the choice of bonds. In films with a metal, a harder search moved values by up to 0.4 eV (about half their size), and a large molecule's typical ones by far more."], "members": [{"member": "Si–CH₃", "note": "It's over 3 bonds.", "r²SCAN+rVV10": 1.41, "r²SCAN": 1.51, "rev-vdW-DF2": 1.45, "PBE0-D3(BJ)": 1.6}, {"member": "Si–O", "note": "It's over 3 bonds.", "r²SCAN+rVV10": 0.89, "r²SCAN": 1.02, "rev-vdW-DF2": 0.9, "PBE0-D3(BJ)": 1.04}], "agreement": {"margin": 0.1, "all methods": {"on_each_member's_sign": {"agree": 2, "disagree": 0}, "on_each_pair's_order": {"agree": 1, "disagree": 0}}, "r²SCAN against r²SCAN+rVV10": {"on_each_member's_sign": {"agree": 2, "disagree": 0}, "on_each_pair's_order": {"agree": 1, "disagree": 0}, "mean_difference": 0.115, "mean_absolute_difference_as_percent_of_the_mean_size": 10.0, "mean_absolute_difference_in_changes_between_members_as_percent_of_their_mean_size": 5.8}, "rev-vdW-DF2 against r²SCAN+rVV10": {"on_each_member's_sign": {"agree": 2, "disagree": 0}, "on_each_pair's_order": {"agree": 1, "disagree": 0}, "mean_difference": 0.025, "mean_absolute_difference_as_percent_of_the_mean_size": 2.2, "mean_absolute_difference_in_changes_between_members_as_percent_of_their_mean_size": 5.8}, "PBE0-D3(BJ) against r²SCAN+rVV10": {"on_each_member's_sign": {"agree": 2, "disagree": 0}, "on_each_pair's_order": {"agree": 1, "disagree": 0}, "mean_difference": 0.17, "mean_absolute_difference_as_percent_of_the_mean_size": 14.8, "mean_absolute_difference_in_changes_between_members_as_percent_of_their_mean_size": 7.7}}}, {"quantity": "a typical barrier, in eV", "methods_and_checks": ["Plane-wave PAW DFT in VASP 6.6.1, at Γ, in periodic amorphous cells with no surface, which a learned potential quenched or annealed and DFT relaxed. The learned potential PET-MAD searched the bonds, and r²SCAN+rVV10 repeated a few. The other methods are single points at its structures. A molecule H–Y splits across a bond M–X, to give M–Y and X–H. It reacts, with no second one to help it, and energies have no zero-point term. A top is a path's highest saddle, and its barrier counts from the lowest minimum found before it, inside the film. A lowest value is among the few bonds that DFT repeated, and a typical one is a mean over about three near the potential's median. Energies over the free gas include the strain of making room in a cell of fixed volume, which a surface would spare, and which can outweigh the bonds' own energies in a dense film or for a large molecule. At a metal, Y usually ends among several cations, of which M is only one and needn't be the nearest, so a film's different bonds can give much the same products. In a silicate X may have no second Si, so that the reaction there cuts no bridge between two Si. These reactions missed our thin check against measurements: the lowest energies of reaction were about 1.1 eV (530%) too low, the measured ones lay between our lowest and typical ones, and one of three orders was wrong. In small molecules all four functionals put such tops about 0.2 eV (15%) under CCSD(T)'s, so their agreement doesn't bound the error. A typical value is also unsure by about 0.2 eV (11 to 27%), from the choice of bonds. In films with a metal, a harder search moved values by up to 0.4 eV (about half their size), and a large molecule's typical ones by far more."], "members": [{"member": "Si–CH₃", "note": "It's over 3 bonds.", "r²SCAN+rVV10": 1.83, "r²SCAN": 1.83, "rev-vdW-DF2": 1.81, "PBE0-D3(BJ)": 1.93}, {"member": "Si–O", "note": "It's over 3 bonds.", "r²SCAN+rVV10": 1.35, "r²SCAN": 1.39, "rev-vdW-DF2": 1.32, "PBE0-D3(BJ)": 1.45}], "agreement": {"margin": 0.1, "all methods": {"on_each_member's_sign": {"agree": 2, "disagree": 0}, "on_each_pair's_order": {"agree": 1, "disagree": 0}}, "r²SCAN against r²SCAN+rVV10": {"on_each_member's_sign": {"agree": 2, "disagree": 0}, "on_each_pair's_order": {"agree": 1, "disagree": 0}, "mean_difference": 0.02, "mean_absolute_difference_as_percent_of_the_mean_size": 1.3, "mean_absolute_difference_in_changes_between_members_as_percent_of_their_mean_size": 8.3}, "rev-vdW-DF2 against r²SCAN+rVV10": {"on_each_member's_sign": {"agree": 2, "disagree": 0}, "on_each_pair's_order": {"agree": 1, "disagree": 0}, "mean_difference": -0.025, "mean_absolute_difference_as_percent_of_the_mean_size": 1.6, "mean_absolute_difference_in_changes_between_members_as_percent_of_their_mean_size": 2.1}, "PBE0-D3(BJ) against r²SCAN+rVV10": {"on_each_member's_sign": {"agree": 2, "disagree": 0}, "on_each_pair's_order": {"agree": 1, "disagree": 0}, "mean_difference": 0.1, "mean_absolute_difference_as_percent_of_the_mean_size": 6.3, "mean_absolute_difference_in_changes_between_members_as_percent_of_their_mean_size": 0.0}}}, {"quantity": "a typical energy of reaction, in eV", "methods_and_checks": ["Plane-wave PAW DFT in VASP 6.6.1, at Γ, in periodic amorphous cells with no surface, which a learned potential quenched or annealed and DFT relaxed. The learned potential PET-MAD searched the bonds, and r²SCAN+rVV10 repeated a few. The other methods are single points at its structures. A molecule H–Y splits across a bond M–X, to give M–Y and X–H. It reacts, with no second one to help it, and energies have no zero-point term. A top is a path's highest saddle, and its barrier counts from the lowest minimum found before it, inside the film. A lowest value is among the few bonds that DFT repeated, and a typical one is a mean over about three near the potential's median. Energies over the free gas include the strain of making room in a cell of fixed volume, which a surface would spare, and which can outweigh the bonds' own energies in a dense film or for a large molecule. At a metal, Y usually ends among several cations, of which M is only one and needn't be the nearest, so a film's different bonds can give much the same products. In a silicate X may have no second Si, so that the reaction there cuts no bridge between two Si. These reactions missed our thin check against measurements: the lowest energies of reaction were about 1.1 eV (530%) too low, the measured ones lay between our lowest and typical ones, and one of three orders was wrong. In small molecules all four functionals put such tops about 0.2 eV (15%) under CCSD(T)'s, so their agreement doesn't bound the error. A typical value is also unsure by about 0.2 eV (11 to 27%), from the choice of bonds. In films with a metal, a harder search moved values by up to 0.4 eV (about half their size), and a large molecule's typical ones by far more."], "members": [{"member": "Si–CH₃", "note": "It's over 3 bonds.", "r²SCAN+rVV10": -1.55, "r²SCAN": -1.63, "rev-vdW-DF2": -1.39, "PBE0-D3(BJ)": -1.4}, {"member": "Si–O", "note": "It's over 3 bonds.", "r²SCAN+rVV10": -0.31, "r²SCAN": -0.2, "rev-vdW-DF2": -0.2, "PBE0-D3(BJ)": -0.18}], "agreement": {"margin": 0.1, "all methods": {"on_each_member's_sign": {"agree": 2, "disagree": 0}, "on_each_pair's_order": {"agree": 1, "disagree": 0}}, "r²SCAN against r²SCAN+rVV10": {"on_each_member's_sign": {"agree": 2, "disagree": 0}, "on_each_pair's_order": {"agree": 1, "disagree": 0}, "mean_difference": 0.015, "mean_absolute_difference_as_percent_of_the_mean_size": 10.2, "mean_absolute_difference_in_changes_between_members_as_percent_of_their_mean_size": 15.3}, "rev-vdW-DF2 against r²SCAN+rVV10": {"on_each_member's_sign": {"agree": 2, "disagree": 0}, "on_each_pair's_order": {"agree": 1, "disagree": 0}, "mean_difference": 0.135, "mean_absolute_difference_as_percent_of_the_mean_size": 14.5, "mean_absolute_difference_in_changes_between_members_as_percent_of_their_mean_size": 4.0}, "PBE0-D3(BJ) against r²SCAN+rVV10": {"on_each_member's_sign": {"agree": 2, "disagree": 0}, "on_each_pair's_order": {"agree": 1, "disagree": 0}, "mean_difference": 0.14, "mean_absolute_difference_as_percent_of_the_mean_size": 15.1, "mean_absolute_difference_in_changes_between_members_as_percent_of_their_mean_size": 1.6}}}]}